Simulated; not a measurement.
{"formula": "BaAuAs", "space_group": "P6_3/mmc", "property": "Seebeck coefficient against doping and temperature", "of": {"carriers": "holes"}, "method": {"name": "Boltzmann equation at a constant relaxation time, on HSE06's bands with spin–orbit coupling, as our own script fitted them to its levels and r²SCAN's", "program": "The DFT code and BoltzTraP2 26.3.1", "known_error": "In our tests on five undoped semimetals at 300 K, it had the wrong sign in two, and missed the measured coefficients by 8 to 79 μV/K, while it gave another, Fe₂VAl, a false gap of about 1 eV. In later tests with the DFT code on ScAs and WSi₂, whose bands overlap by over 1 eV, it had the right signs, and missed their small coefficients by up to 7 μV/K. Our only test on a doped crystal whose bands overlap by over 0.1 eV in r²SCAN was Cu₃SbSe₄, which is really a semiconductor, and there it missed measured coefficients by up to 370 μV/K."}, "notes": ["BoltzTraP2 interpolated the bands from 197 k-points that symmetry leaves distinct, and misses further points near the edges by about 8 meV.", "Each mass is that of one parabolic band with as many holes and the same conductivity or Seebeck coefficient. Those are of the holes alone, and count the undoped crystal's own among them.", "While one sign of carrier conducts, the coefficient depends on how the relaxation time changes with energy, and not on its length. The second set of values has scattering in proportion to the density of states, which in doped crystals missed measurements by more, nearly always falling short, and sometimes had the wrong sign. Among undoped semimetals it had the measured sign in CoSi, NbP, NbAs, TaAs and ScAs, but on r²SCAN's bands not in Fe₂VAl.", "Doping only moves the Fermi level in the static crystal's bands, which is crude at 10²¹ per cm³. Phonon drag and polarons are left out, and whether the crystal can be so doped or so heated isn't calculated."], "caution": "Some of these results are doubtful; see the notes after them.", "structure": {"cell": {"a": 4.553, "c": 9.032}, "sites": [["Ba", "2a", 0, 0, 0], ["Au", "2c", "1/3", "2/3", 0.25], ["As", "2d", "1/3", "2/3", 0.75]], "relaxed_in": "r²SCAN+rVV10", "starting_structure": "a calculated one from the Materials Project"}, "values": {"seebeck_coefficient_microvolt_per_K": null}, "ground_state": {"method": "r²SCAN+rVV10", "program": "dft", "energy_above_hull_meV_per_atom": 0, "magnetic_order": "none"}, "notes_on_the_results": {"notes": ["The fit to HSE06's levels misses by more than our check allows. So the figures are only a guide, and aren't counted as this crystal's values.", "The bands are r²SCAN's, corrected by a fit to HSE06's own levels at 72 k-points. Near the edges the fit misses a point that is left out of it by about 50 meV, on average.", "The bands have an overlap of 0.18 eV, against an overlap of 0.25 eV in r²SCAN with spin–orbit coupling. A narrow gap or an overlap can change much with the method, and these results with it.", "Within 0.3 eV of their top, the valence bands have maxima at a point near k = (0.02, 0.01, 0) (one valley). Here k is in the reciprocal axes of the conventional cell. Near the valence band's top the fit misses one of HSE06's own levels by 162 meV, so a valley there may be only the fit's, and the holes' masses and coefficients may be well off. Near the conduction band's bottom the fit misses one of HSE06's own levels by 119 meV. Valleys with a barrier of under 15 meV between them count as one.", "If the real crystal has a gap, even HSE06 may leave it too narrow or closed, since the structure was relaxed without one, which can move the bonds that set it.", "The undoped crystal's own electrons and holes change the coefficient by 10 μV/K or more up to 10²⁰ per cm³ at 300 K, up to 10²⁰ at 600 K and up to 10²⁰ at 900 K, and the second set's often at heavier doping and lower temperature too. Those values, of which some even have their sign reversed, hang on the overlap, and on giving electrons and holes the same relaxation time.", "The undoped values hang on the overlap, and the coefficient above all on the assumption that electrons and holes have the same relaxation time.", "The values without an axis are for grains of all orientations side by side. It can conduct under 5% as well along c as it does at best, so the coefficient there is of little use, and a few carriers of the other sign can set it.", "The highest power factor is sought among the dopings of 10¹⁷ to 10²¹ per cm³ that give the coefficient the carriers' own sign, and leave the Fermi level within 0.5 eV of the overlap. At 300, 600 and 900 K its coefficient is under 100 μV/K in size, so the carriers' own conduction of heat would leave a poor thermoelectric."]}, "run_times": {"this_property": ["r²SCAN single point, 3 runs (6 atoms): from 5 s (75 k-points) to 11 s (726 k-points) on 4 vCPUs (AMD EPYC), summing to 23 s.", "r²SCAN single point with band energies, 3 runs (6 atoms, 405 k-points): from 10 s (bands at 18 k-points) to 23 s (bands at 147 k-points) on 4 vCPUs (AMD EPYC), summing to 44 s.", "r²SCAN single point with band energies (6 atoms, 405 k-points, bands at 373 k-points): 9 s on 16 vCPUs (AMD EPYC).", "r²SCAN+SOC single point with band energies, 5 runs (6 atoms, 405 k-points): from 12 s (bands at 8 k-points) to 28 s (bands at 149 k-points) on 16 vCPUs (AMD EPYC), summing to 98 s.", "Gaussian-process model of a hybrid's correction to the bands, 5 runs: 1 to 2 s each on 4 vCPUs (Intel Xeon), summing to 6 s.", "HSE06+SOC single point with band energies, 4 runs (6 atoms, 32 k-points, light settings): from 5.0 min (bands at 15 k-points) to 6.9 min (bands at 19 k-points) on 16 vCPUs (AMD EPYC), summing to 22 min.", "BoltzTraP2, band interpolation and Boltzmann transport (6 atoms, 6 bands, 197 irreducible k-points): 11 s on 4 vCPUs (Intel Xeon).", "BoltzTraP2, band interpolation and search for valleys (6 atoms, 6 bands, 197 irreducible k-points): 9 s on 4 vCPUs (Intel Xeon).", "Together these used 6.5 vCPU-hours."]}}